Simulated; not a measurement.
{"formula": "ZrTiN2", "space_group": "R-3m", "property": "phonon-limited electrical resistivity", "method": {"name": "Harmonic phonons and their coupling to the electrons by linear response in r²SCAN, without spin–orbit coupling, and then the Boltzmann equation, whose result our own script scales to the converged plasma energy", "program": "dft", "known_error": "In our tests it gave 0.35 to 1.6 times the measured resistivities of 37 compounds, and typically 0.85 times."}, "notes": ["Zr and Ti are ordered here on sites with like surroundings, over which a real sample may mix them at random. The resistivity is the ordered model's. Scattering by disorder is left out, and can far outweigh the phonons', so the disordered alloy's may be many times higher.", "The mesh of phonons stands for a supercell 12 Å wide. The electrons' smearing of 0.4 eV, with which the phonons were calculated, can hide a weak charge-density wave. For the sums over the Fermi surface, the phonons and their coupling were interpolated onto a much denser mesh.", "The resistivity that is given without an axis is the inverse of the conductivity's mean over directions, the mean free path is a mean too, and the plasma energy a root mean square.", "In our tests on 20 superconductors, λ in r²SCAN was typically 1.5 times the value inferred from experiment."], "caution": "The crystal's structure or ground state is in some doubt; see the notes after the results.", "values": {"resistivity_300K_microohm_cm": 20, "resistivity_by_axis_300K_microohm_cm": {"a": 20, "c": 19}, "resistivity_rise_300K_percent_per_K": 0.42, "resistivity_77K_microohm_cm": 1.8, "resistivity_of_8nm_wire_along_best_of_three_axes_300K_microohm_cm": 28, "current_weighted_mean_free_path_300K_nm": 3.7, "drude_lifetime_300K_fs": 4.4, "electronic_thermal_conductivity_by_wiedemann_franz_300K_W_per_m_K": 37, "plasma_energy_eV": 7.5, "plasma_energy_by_axis_eV": {"a": 7.4, "c": 7.6}, "root_mean_square_fermi_speed_1e6_m_per_s": 0.77, "states_of_both_spins_at_fermi_level_per_eV_per_atom": 0.39, "electron_phonon_coupling_lambda": 0.82, "transport_electron_phonon_coupling": 1.08, "phonon_energy_below_which_half_of_the_transport_coupling_lies_meV": 26, "phonon_energy_below_which_half_of_the_resistivity_at_77K_lies_meV": 21}, "structure": {"cell": {"a": 3.129, "c": 15.261}, "sites": [["Zr", "3a", 0, 0, 0], ["Ti", "3b", 0, 0, 0.5], ["N", "6c", 0, 0, 0.2445]], "relaxed_in": "r²SCAN", "starting_structure": "a calculated one from the Materials Project"}, "ground_state": {"method": "r²SCAN", "program": "dft", "energy_above_hull_meV_per_atom": 60, "magnetic_order": "none"}, "notes_on_the_results": {"notes": ["In μΩ cm, the resistivity is 1207 times the transport coupling, λ_tr, over the square of the plasma energy in eV, times 0.86 for how fully 300 K excites the phonons, and times 0.98 for the rest: the current favours the states that scatter least, and the bands change within kT of the Fermi level. The rise with temperature and the value at 77 K are by Ziman's formula, which at 77 K lay 10 to 80% above the full Boltzmann equation in our tests.", "The wire is a square one along c, the best of three directions at right angles, whose walls scatter every electron diffusely. Wires in other directions may differ: in our two tests on cubic metals, they gave up to 7% more in NiAl, and about twice as much in ReO₃.", "The mean free path isn't scaled to the converged plasma energy, and its convergence with the mesh for the Fermi surface wasn't checked. With an eighth of the points on the mesh for the Fermi surface, the resistivity comes out 3% lower, and changes by up to 4% along single directions, and the wire's differs by 5%. The full mesh's density of states is within 3% of the converged one. The phonons' own mesh wasn't refined.", "The remaining notes are on the crystal's structure and ground state.", "Learned potentials relaxed some other structures of this formula and put them higher, and DFT didn't calculate them, so one may still be lower."]}, "run_times": {"this_property": ["r²SCAN single point (4 atoms, 256 k-points): 3 s on 4 vCPUs (Intel Xeon 6975P-C).", "r²SCAN relaxation (4 atoms, 864 k-points, 4 steps): 3 s on 4 vCPUs (AMD EPYC 9R45).", "r²SCAN relaxation (4 atoms, 5,324 k-points, 4 steps): 6 s on 16 vCPUs (AMD EPYC).", "r²SCAN DFPT electron–phonon coupling with its ground state, Boltzmann resistivity and Eliashberg equations (4 atoms, 864 k-points, 32-point q-mesh, 16,384-point fine k- and q-mesh): 36 min on 16 vCPUs (AMD EPYC).", "Together these used 9.6 vCPU-hours."]}}